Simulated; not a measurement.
{"formula": "K3Pr2PmSe6", "space_group": "C2/m", "property": "effective masses", "method": {"name": "r²SCAN+rVV10 without spin–orbit coupling or phonons, as the bare bands' conductivity masses, averaged over each edge's carriers at 300 K", "program": "Our DFT code and BoltzTraP2 26.3.1", "known_error": "We have no test with 4f electrons in the core, and in our tests against HSE06 with spin–orbit coupling, r²SCAN's mean masses were 8% off for the electrons of 12 semiconductors and 13% off for the holes of nine, which were mostly too light."}, "notes": ["A carrier's mass is the harmonic mean over directions.", "The distance to the next band is the least at one k-point, among the states within 0.1 eV of the edge.", "Real 4f levels, which are left out, can lie within the gap, and then take the place of a band edge.", "Spin–orbit coupling splits a degenerate valence top, and can make the holes' density-of-states mass lighter.", "Coordinates of k are in the reciprocal axes of the conventional cell.", "The remaining notes are on the crystal's structure and ground state.", "Pr and Pm are calculated as trivalent, with their 4f electrons held in the core, so those moments and levels are left out. Their PAW files are pslibrary's, regenerated with an added f projector that was set by agreement with VASP.", "The gap in r²SCAN+rVV10 is usually too narrow, but the 4f levels that are left out, above all Pr's and Tb's, can really lie inside a wide gap, and make the real one narrower still."], "structure": {"cell": {"a": 7.491, "b": 12.976, "c": 7.972, "beta": 108.26}, "sites": [["K", "2a", 0, 0, 0], ["K", "4g", 0, 0.3327, 0], ["Pr", "4h", 0, 0.1665, 0.5], ["Pm", "2d", 0, 0.5, 0.5], ["Se", "4i", 0.242, 0, 0.7152], ["Se", "8j", 0.2366, 0.3351, 0.715]], "relaxed_in": "r²SCAN+rVV10", "starting_structure": "a calculated one from the Alexandria database"}, "values": {"electron_mass_mₑ": 0.53, "electron_masses_by_direction_mₑ": {"along b": 0.47, "along a": 0.47, "normal to the ab plane": 0.71}, "electron_density_of_states_mass_mₑ": 1.3, "effective_density_of_conduction_states_at_300_K_per_cm3": 3.8e+19, "conduction_bottom_at": "zone-boundary point k = (0, 1, 0)", "distance_to_the_next_conduction_band_eV": 0.36, "hole_mass_mₑ": 0.75, "hole_masses_by_direction_mₑ": {"along b": 0.55, "along a": 0.55, "normal to the ab plane": 2.6}, "hole_density_of_states_mass_mₑ": 1.4, "effective_density_of_valence_states_at_300_K_per_cm3": 4.2e+19, "valence_top_at": "Γ", "distance_to_the_next_valence_band_eV": 0.0}, "ground_state": {"method": "r²SCAN+rVV10", "program": "our DFT code", "energy_above_hull_meV_per_atom": 1, "magnetic_order_without_4f_moments": "none"}, "notes_on_the_results": {"notes": ["Two bands meet at the valence top, to within 5 meV."]}, "run_times": {"this_property": ["Our DFT code, r²SCAN+rVV10 single point with band energies, 6 runs (12 atoms, 3×3×3 k-mesh): from 16 s (bands at 53 k-points) to 29 s (bands at 320 k-points) on 16 vCPUs (Intel Xeon), summing to 2.1 min.", "BoltzTraP2, band interpolation and Boltzmann transport (12 atoms, 6 bands, 764 irreducible k-points): 29 s on 4 vCPUs (AMD EPYC).", "Together these used 35 vCPU-minutes."]}}